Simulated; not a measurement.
{"formula": "Ni2GeS3", "space_group": "Cc", "property": "Bader charges", "method": {"name": "r²SCAN, with Bader's analysis of the density", "program": "our DFT code", "known_error": "In our tests on over 100 crystals, our DFT code's and VASP's mean charges of an element differed by 0.01 e in the median, and by about 0.3 e at most, in perchlorates, where our DFT code's match a calculation with all the electrons."}, "notes": ["A Bader charge is not an oxidation state: in a salt it's usually smaller, and in an alloy it also counts how the atoms share the space.", "Our own script averages the atoms' charges, and gives any maximum of the density on a bond between two like atoms of a non-metal or metalloid to those atoms.", "Electrons between the atoms, as in an electride, count as an atom's unless the density has a maximum there.", "The remaining notes are on the crystal's structure and ground state.", "Without a U, r²SCAN can turn an insulating sulfide or selenide with moments into a metal, as r²SCAN did GaV₄S₈ in our tests, though most such metals had no gap in HSE06 either."], "caution": "The crystal's structure or ground state is in some doubt; see the notes after the results.", "values": {"mean_charges_e": {"Ni": 0.5, "Ge": 1.15, "S": -0.72}, "mean_basin_volumes_Å3": {"Ni": 12.5, "Ge": 14.6, "S": 21.0}}, "structure": {"cell": {"a": 6.33, "b": 10.995, "c": 6.239, "beta": 109.24}, "sites": [["Ni", "4a", 0, 0.0851, 0], ["Ni", "4a", 0.0047, 0.2492, 0.5063], ["Ge", "4a", 0.018, 0.4103, 0.0218], ["S", "4a", 0.3689, 0.0894, 0.1226], ["S", "4a", 0.372, 0.2587, 0.6351], ["S", "4a", 0.3992, 0.4187, 0.1313]], "relaxed_in": "r²SCAN", "starting_structure": "a calculated one from the Alexandria database"}, "ground_state": {"method": "r²SCAN", "program": "our DFT code", "energy_above_hull_meV_per_atom": 106, "magnetic_order": "antiferromagnetic", "kind_of_order_is_decided_in_this_method": false}, "notes_on_the_results": {"notes": ["The remaining notes are on the crystal's structure and ground state.", "The magnetic order is undecided, since the lowest states are too close to rank with confidence. DFT often gives a metal weak moments that the real one lacks, so this one's may not be real."]}, "run_times": {"this_property": ["Our DFT code, r²SCAN single point with Bader charges (24 atoms, 256 k-points, spin-polarised): 4.9 min on 16 vCPUs (AMD EPYC)."]}}